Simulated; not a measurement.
{"formula": "YFe4Ge2", "space_group": "P4_2/mnm", "property": "magnetic moments under pressure", "method": {"name": "r²SCAN, from cells of slightly less and more volume with the shape and atoms relaxed, at 0 K", "program": "dft", "known_error": "In our tests of r²SCAN on three strongly magnetic metals, the net moment's fall with pressure was within 12% of the measured one in two of them, but three times too small in YFe₂, and in 29 crystals whose d ln m/d ln V was 1 or more, another meta-GGA found no magnetic order in half, and typically differed by a factor of two in the rest."}, "notes": ["The remaining notes are on the crystal's structure and ground state.", "r²SCAN puts the magnetic metals Cr, Fe and Co too low in energy beside many of their compounds, so one that has been made can seem unstable, most of all where that element is among its competing phases.", "r²SCAN can give a metal moments that are too large, or that the real one lacks, and can choose the wrong order."], "caution": "The crystal's structure or ground state is in some doubt; see the notes after the results.", "values": {"log_moment_slope_with_log_volume": 0.72, "hydrostatic_bulk_modulus_GPa": 120}, "structure": {"cell": {"a": 7.727, "c": 3.562}, "sites": [["Y", "2a", 0, 0, 0], ["Fe", "8i", 0.1515, 0.5774, 0], ["Ge", "4f", 0.2825, 0.2825, 0]], "relaxed_in": "r²SCAN", "starting_structure": "a calculated one from the Materials Cloud three-dimensional crystals database, as copied in the data set Massive Atomic Diversity"}, "ground_state": {"method": "r²SCAN", "program": "dft", "energy_above_hull_meV_per_atom": 69, "magnetic_order": "ferromagnetic"}, "notes_on_the_results": {"notes": ["With 2% less and more volume (steps of 0.02 in ln V), and the shape and atoms relaxed, in the same magnetic order, the pressure changes by +2.49 and −2.30 GPa, which is a bulk modulus of 120 GPa. Each 1% of volume changes a by 0.46% and c by 0.09%.", "The integral of the spin density's size, which is 1.72 μB per atom, changes by −1.44% when squeezed and by +1.45% when stretched, so d ln m/d ln V is 0.72. The net moment changes by −0.155 and +0.155 μB per formula unit.", "The remaining notes are on the crystal's structure and ground state.", "Another structure of this formula, one from the Materials Project in space group Pnnm, lies 26 meV per atom below the crystal."]}, "run_times": {"this_property": ["r²SCAN relaxation in a fixed cell, 7 runs (14 atoms, 400 k-points, spin-polarised): from 25 s (1 step) to 47 s (4 steps) on 16 vCPUs (AMD EPYC), summing to 4.0 min."]}}